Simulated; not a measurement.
{"formula": "ZrAuZn4", "space_group": "P6/mmm", "property": "plasma frequency and Fermi velocity", "method": {"name": "r²SCAN", "program": "The DFT code and BoltzTraP2 26.3.1", "known_error": "In our tests on 28 metals, its plasma frequencies missed the measured ones by 13% in the median and were mostly too high, most of all in the magnets Fe and FeSn, at 1.7 and 2.6 times the measured."}, "notes": ["BoltzTraP2 interpolated the bands from 162 irreducible k-points. The sums over the Fermi surface are at 300 K, without spin–orbit coupling. The plasma frequency is Drude's, unscreened. All electrons are taken to have one mean free path λ, which isn't calculated. Correlations that make electrons heavier are left out."], "structure": {"cell": {"a": 4.291, "c": 6.012}, "sites": [["Zr", "1a", 0, 0, 0], ["Au", "1b", 0, 0, 0.5], ["Zn", "4h", "1/3", "2/3", 0.2559]], "relaxed_in": "r²SCAN", "starting_structure": "a calculated one from the Alexandria database"}, "values": {"plasma_frequency_eV": 5.41, "rms_fermi_velocity_1e5_m_per_s": 6.85, "resistivity_times_mean_free_path_1e-16_ohm_m2": 12.1, "lowest_plasma_frequency_eV": 4.8, "highest_plasma_frequency_eV": 6.46, "resistivity_times_mean_free_path_along_best_axis_1e-16_ohm_m2": 8.91, "resistivity_times_mean_free_path_along_worst_axis_1e-16_ohm_m2": 14.7}, "ground_state": {"method": "r²SCAN", "program": "dft", "energy_above_hull_meV_per_atom": 13, "magnetic_order": "none"}, "notes_on_the_results": {"notes": ["The plasma frequency is 4.80 eV in the ab plane and 6.46 along c, with a root mean square of 5.41. On their own k-mesh, these sums have 0.38 states per eV and atom at the Fermi level.", "The resistivity times λ is 14.7 × 10⁻¹⁶ Ω m² in the ab plane and 8.91 along c, with a harmonic mean of 12.1."]}, "run_times": {"this_property": ["r²SCAN single point with band energies, 3 runs (6 atoms, 567 k-points): from 12 s (bands at 80 k-points) to 22 s (bands at 320 k-points) on 4 vCPUs (AMD EPYC), summing to 50 s.", "BoltzTraP2, band interpolation and Boltzmann transport, 2 runs (6 atoms, 3 bands): 6 s (80 irreducible k-points) and 8 s (162 irreducible k-points) on 4 vCPUs (AMD EPYC).", "Together these used 4.3 vCPU-minutes."]}}